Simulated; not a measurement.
{"formula": "LaMg2Cu2Sn2", "space_group": "R-3m", "property": "electric field gradients and quadrupole couplings", "method": {"name": "r²SCAN", "program": "dft", "known_error": "In our tests on 74 crystals, 83 quadrupole couplings of various elements lay typically 10% from the measured ones, and within 25% four times in five, though small ones can be far off."}, "notes": ["The gradients are for atoms at rest. Vzz is the tensor's principal value of largest size. A coupling is the size of eQVzz/h, for the isotope's tabulated quadrupole moment Q (Stone, IAEA, INDC(NDS)-0833, 2021).", "Spin–orbit coupling is left out, which can move the gradients at and beside Sn. In our tests it moved some heavy elements' by next to nothing, and Bi's in Bi₂Se₃ by over half."], "caution": "Some of these results are doubtful; see the notes after them.", "values": {"sites": {"La": {"Vzz_1e21_V_per_m2": 0.71, "asymmetry": 0.0, "isotope": "139La", "quadrupole_coupling_size_MHz": 3.55, "highest_NQR_line_MHz": 0.76}, "Mg": {"Vzz_1e21_V_per_m2": -0.11, "asymmetry": 0.0, "isotope": "25Mg", "quadrupole_coupling_size_MHz": 0.508, "highest_NQR_line_MHz": 0.152}, "Cu": {"Vzz_1e21_V_per_m2": 3.57, "asymmetry": 0.0, "Vzz_axis": "along c", "isotope": "63Cu", "quadrupole_coupling_size_MHz": 19.0, "highest_NQR_line_MHz": 9.49}, "Sn": {"Vzz_1e21_V_per_m2": 3.48, "asymmetry": 0.0}}}, "structure": {"cell": {"a": 4.526, "c": 26.024}, "sites": [["La", "3a", 0, 0, 0], ["Mg", "6c", 0, 0, 0.1349], ["Cu", "6c", 0, 0, 0.4174], ["Sn", "6c", 0, 0, 0.252]], "relaxed_in": "r²SCAN", "starting_structure": "a calculated one from the Alexandria database"}, "ground_state": {"method": "r²SCAN", "program": "dft", "energy_above_hull_meV_per_atom": 46, "magnetic_order": "none"}, "notes_on_the_results": {"notes": ["By Löwdin's projections, Cu's d orbitals hold 9.79 electrons, and dxy + dx²−y² − (dxz + dyz)/2 − dz² is −0.05, with z along the axis of Vzz. These counts move charge from anions to cations, so they compare only between sites with like neighbours, and to about 0.03 electron. A positive imbalance makes Vzz more positive, but uneven p orbitals, which aren't counted, often outweigh it.", "At La, Mg and Sn, a coarser mesh of k-points may change the gradient by up to a quarter, or by 0.04 × 10²¹ V/m² where it is small."]}, "run_times": {"this_property": ["r²SCAN single point with electric field gradients (7 atoms, 2,916 k-points): 12 s on 16 vCPUs (AMD EPYC).", "r²SCAN single point with electric field gradients (7 atoms, 1,372 k-points): 23 s on 4 vCPUs (AMD EPYC).", "r²SCAN single point (7 atoms, 722 k-points): 26 s on 4 vCPUs (AMD EPYC).", "Together these used 6.5 vCPU-minutes."]}}